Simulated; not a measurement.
{"formula": "CsPHS3", "space_group": "Cm", "property": "electric field gradients and quadrupole couplings", "method": {"name": "r²SCAN+rVV10", "program": "dft", "known_error": "In our tests on 74 crystals, 83 quadrupole couplings of various elements lay typically 10% from the measured ones, and within 25% four times in five, though small ones can be far off."}, "notes": ["The gradients are for atoms at rest. Vzz is the tensor's principal value of largest size. A coupling is the size of eQVzz/h, for the isotope's tabulated quadrupole moment Q (Stone, IAEA, INDC(NDS)-0833, 2021). A site's number counts its element's sites in the structure's order.", "Our tests had no ²H.", "The remaining notes are on the crystal's structure and ground state.", "The gap in r²SCAN+rVV10 is typically 20 to 30% too narrow, by our tests."], "values": {"sites": {"Cs1": {"Vzz_1e21_V_per_m2": 4.06, "asymmetry": 0.07, "isotope": "133Cs", "quadrupole_coupling_size_MHz": 0.337, "highest_NQR_line_MHz": 0.072}, "Cs2": {"Vzz_1e21_V_per_m2": 7.83, "asymmetry": 0.11, "isotope": "133Cs", "quadrupole_coupling_size_MHz": 0.649, "highest_NQR_line_MHz": 0.139}, "P1": {"Vzz_1e21_V_per_m2": -4.97, "asymmetry": 0.65}, "P2": {"Vzz_1e21_V_per_m2": 2.53, "asymmetry": 0.3}, "H": {"Vzz_1e21_V_per_m2": 1.09, "asymmetry": 0.17, "isotope": "2H", "quadrupole_coupling_size_MHz": 0.075, "highest_NQR_line_MHz": 0.06}, "S1": {"Vzz_1e21_V_per_m2": 19.4, "asymmetry": 0.1, "Vzz_axis": "towards a neighbouring P", "isotope": "33S", "quadrupole_coupling_size_MHz": 32.6, "highest_NQR_line_MHz": 16.3}, "S2": {"Vzz_1e21_V_per_m2": 18.7, "asymmetry": 0.26, "Vzz_axis": "towards a neighbouring P", "isotope": "33S", "quadrupole_coupling_size_MHz": 31.3, "highest_NQR_line_MHz": 15.8}, "S3": {"Vzz_1e21_V_per_m2": 18.0, "asymmetry": 0.44, "Vzz_axis": "towards a neighbouring P", "isotope": "33S", "quadrupole_coupling_size_MHz": 30.1, "highest_NQR_line_MHz": 15.5}, "S4": {"Vzz_1e21_V_per_m2": -18.6, "asymmetry": 0.76, "Vzz_axis": "at 89° to the line to its nearest atom, an H", "isotope": "33S", "quadrupole_coupling_size_MHz": 31.2, "highest_NQR_line_MHz": 17.1}}}, "structure": {"cell": {"a": 12.598, "b": 7.231, "c": 6.646, "beta": 99.43}, "sites": [["Cs", "2a", 0, 0, 0], ["Cs", "2a", 0.3778, 0, 0.4172], ["P", "2a", 0.6624, 0, 0.0434], ["P", "2a", 0.7043, 0, 0.3866], ["H", "4b", 0.1973, 0.2726, 0.7529], ["S", "2a", 0.5068, 0, 0.9403], ["S", "2a", 0.8647, 0, 0.4527], ["S", "4b", 0.1317, 0.2641, 0.4533], ["S", "4b", 0.2433, 0.2645, 0.9633]], "relaxed_in": "r²SCAN+rVV10", "starting_structure": "a guess, made by putting other elements into another crystal's structure, and relaxing or resizing it with learned potentials"}, "ground_state": {"method": "r²SCAN+rVV10", "program": "dft", "energy_above_hull_meV_per_atom": 0, "magnetic_order": "none"}, "notes_on_the_results": {"notes": ["By Löwdin's projections, S1's p orbital along the axis of Vzz holds 1.15 electrons, and the two across it 1.70 each on average; S2's p orbital along the axis of Vzz holds 1.17 electrons, and the two across it 1.72 each on average; S4's p orbital along the axis of Vzz holds 1.81 electrons, and the two across it 1.30 each on average. These counts move charge from anions to cations, so they compare only between sites with like neighbours, and to about 0.03 electron. In our tests such counts followed large changes of a gradient, but not always those of about 10%."]}, "run_times": {"this_property": ["r²SCAN+rVV10 single point with electric field gradients (12 atoms, 135 k-points): 15 s on 16 vCPUs (Intel Xeon).", "r²SCAN+rVV10 single point (12 atoms, 135 k-points): 15 s on 16 vCPUs (Intel Xeon).", "Together these used 8.0 vCPU-minutes."]}}